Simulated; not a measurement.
{"formula": "Ce3Cu3Sb4", "space_group": "I-43d", "property": "a calculation that gave no result", "of": {"calculation": "the electrons' response", "settings": {"functional": "hse06"}}, "method": {"name": "the electrons' response in HSE06, for the crystal as relaxed in r²SCAN", "program": "dft"}, "notes": ["The remaining notes are on the crystal's structure and ground state.", "r²SCAN leaves the 4f electron of trivalent Ce at the Fermi level, which can make an insulator a metal. A partly filled 4f shell has several states in r²SCAN, and a calculation can end in one that is up to 0.1 eV per atom above the lowest.", "In our tests on intermetallic compounds and pnictides of trivalent Ce, HSE06 narrowed the gap in over a third, and widened it in most others. So the gap in r²SCAN can be too wide as well as too narrow.", "The ground state leaves out spin–orbit coupling, which may narrow its gap.", "r²SCAN can choose the wrong magnetic order, or give one to a crystal that really has none."], "caution": "The crystal's structure or ground state is in some doubt; see the notes after the results.", "structure": {"cell": {"a": 9.808}, "sites": [["Ce", "12a", 0.375, 0, 0.25], ["Cu", "12b", 0.875, 0, 0.25], ["Sb", "16c", 0.078, 0.078, 0.078]], "relaxed_in": "r²SCAN", "starting_structure": "a calculated one from the Materials Project"}, "ground_state": {"method": "r²SCAN", "program": "dft", "energy_above_hull_meV_per_atom": 0, "magnetic_order": "antiferromagnetic", "kind_of_order_is_decided_in_this_method": false}, "notes_on_the_results": {"notes": ["The hybrid's run starts from a semilocal one with whole bands filled, and that did not reach self-consistency, as can happen where it has no gap.", "The remaining notes are on the crystal's structure and ground state.", "The magnetic order is undecided, since the lowest states are too close to rank with confidence.", "The magnetic order is in doubt, since the runs that ranked the orders may have filled the orbitals differently.", "The electrons can settle in several states here, whose bands differ. The runs for the bands were checked against the state that gives the energy, by their energy and their gap on its k-mesh.", "A further start on the same structure and k-points, with the DFT code's light search for a lower state, ended at the same energy. That search tries few states, and is no full test of this one's stability, so there may be a lower one, with other bands.", "No gap with spin–orbit coupling is given, since the r²SCAN runs with it weren't set up from these bands."]}, "run_times": {"this_calculation": ["HSE06 single point (20 atoms, 3×3×3 k-mesh, spin-polarised): 68 min on 16 vCPUs (AMD EPYC).", "HSE06 DFPT permittivity and Born charges with their ground state, with its SCF unconverged, 2 runs (20 atoms, 3×3×3 k-mesh, spin-polarised): 2.0 to 3.7 min each on 32 vCPUs (Intel Xeon).", "Together these used 21 vCPU-hours."]}}